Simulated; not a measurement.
{"formula": "YbTaRu2", "space_group": "P4/mmm", "property": "optical response and colour of a metal", "method": {"name": "r²SCAN", "program": "dft", "known_error": "In our tests on 21 metals, its reflectance near 633 nm missed the measured one by 4 percentage points in the median, but by 19 to 28 in copper, TiN and AuAl₂, and in an earlier test by 38 in VN."}, "notes": ["The spectrum is that of independent particles, without local fields or spin–orbit coupling. The free electrons' damping isn't calculated, but taken as 0.1 eV. The transitions between bands are smeared by 0.1 eV, and their lifetimes, which would smooth peaks and dips, are left out.", "A reflectance is a flat surface's at normal incidence, and the colour is that of its mirror reflection in daylight. They and ε are means over polarisations. The film is free-standing and has that mean ε, and the sunlight is AM1.5G. The sphere is far smaller than the wavelength, and a value for a range is a mean over photon energy.", "These are the figures of the magnetic order that is given, and can change much with that order. The plasma energy and colour can be far off if the moments are false. Correlation, which makes the electrons of a narrow f band heavier, is left out, so the real plasma energies are probably lower. r²SCAN misplaces the f levels of Yb, so the transitions from or to them are unreliable.", "The lowest plasmon is taken as the first energy at which ε₁ rises through zero with an ε₂ under 2, or under 5 if that zero is sharp. The strongest peak of energy loss can lie far higher. Over 8 eV ε₁ often grazes zero, so the plasmon can be many eV wide, and another zero could have counted. Its energy hasn't been tested against measurement.", "The remaining notes are on the crystal's structure and ground state.", "r²SCAN binds trivalent Yb too weakly, by about 0.6 eV for each Yb atom beyond its usual error, and divalent YbCl₂ by 0.4, in our tests against measurement. It also puts Yb's filled 4f levels too high, which narrows the gap of a compound of divalent Yb or closes it.", "r²SCAN can give a metal moments that are too large, or that the real one lacks, and can choose the wrong order."], "caution": "The crystal's structure or ground state is in some doubt; see the notes after the results.", "values": {"unscreened_plasma_energy_of_free_electrons_eV": 3.96, "least_unscreened_plasma_energy_over_polarisations_eV": 3.67, "polarisation_of_plasmon_and_onset": "across c", "lowest_plasmon_eV": 11.65, "interband_onset_eV": null, "reflectance_percent": {"450 nm": 51, "550 nm": 53, "633 nm": 55, "650 nm": 54}, "permittivity_at_633_nm": {"ε1": 9.0, "ε2": 26}, "interband_ε2": {"0.5 eV": 37, "0.75 eV": 36, "1 eV": 29, "1.25 eV": 27, "1.5 eV": 24, "2 eV": 27, "3 eV": 18, "5 eV": 14}, "colour_CIELAB": {"L*": 78, "a*": 1, "b*": 3, "C*": 3}, "sunlight_absorbed_by_an_opaque_piece_percent": 45, "daylight_through_a_10_nm_film_percent": 19, "width_of_hyperbolic_range_eV": 0.0, "absorption_of_a_small_sphere_in_water_um2_per_um3": {"400 to 700 nm": 11, "700 to 1350 nm": 4.7}, "mean_interband_ε2_from_800_to_2500_nm": 30}, "structure": {"cell": {"a": 3.193, "c": 6.746}, "sites": [["Yb", "1a", 0, 0, 0], ["Ta", "1b", 0, 0, 0.5], ["Ru", "2h", 0.5, 0.5, 0.2813]], "relaxed_in": "r²SCAN", "starting_structure": "a guess, made by putting other elements into another crystal's structure, and relaxing or resizing it with learned potentials"}, "ground_state": {"method": "r²SCAN", "program": "dft", "energy_above_hull_meV_per_atom": 0, "magnetic_order": "ferromagnetic"}, "notes_on_the_results": {"notes": ["The free electrons' plasma energy is 3.96 eV (4.1 across c and 3.7 along c). The plasmon is given for light polarised across c, where the crystal conducts best. That polarisation's ε₁ first rises through zero at 0.99 eV, but with an ε₂ of 28 that is too damped to count as a plasmon. The lowest zero that is sharp, or has little loss, is the plasmon at 11.65 eV.", "For light polarised across c, the ε₂ of the transitions between bands is already over 1 at 0.3 eV, the lowest energy that is looked at, so no onset is given. A clear window, in which it stays under 1 just above the plasmon, is looked for only where the plasmon lies under 5 eV.", "At 633 nm, depending on the polarisation, it reflects 54% across c and 57% along c, a contrast of 4 points by the unrounded values.", "The absorption of a small sphere of it in water has no strong, clear peak between 0.5 and 5 eV, but rises to 37 μm² per μm³ by 5 eV. The sphere's plasmon needs ε₁ near −3.5 and a small ε₂.", "From 3.86 eV to 4.56 eV, ε₁ is negative for one polarisation and positive for another, and that is the widest of several such stretches. But to count as hyperbolic it has to be larger in size than ε₂ in both, and no such range is 0.05 eV wide. Within that stretch it comes nearest at 4.39 eV, where ε is −3.0 + 15i across c and 3.5 + 17i along c.", "The remaining notes are on the crystal's structure and ground state.", "Spin–orbit coupling takes the ground state's density of states at the Fermi level from 1.10 to 2.06 per eV per atom. So large a change may come from a sharp peak, and is then unreliable.", "Spin–orbit coupling takes the ground state's largest spin moment from 0.51 to 0.32 μB."]}, "run_times": {"this_property": ["r²SCAN single point with independent-particle optics (4 atoms, 6,912 k-points, 42 empty bands, k·p interpolation between the k-points, spin-polarised): 14 min on 16 vCPUs (Intel Xeon)."]}}